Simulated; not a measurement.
{"formula": "CaBi2NpO8", "space_group": "Cmmm", "property": "band gap", "method": {"name": "HSE06, without phonons or spin–orbit coupling", "program": "dft", "known_error": "In our tests HSE06 left no gap in two magnets that are measured to have one of about 1 eV or more."}, "notes": ["The calculation keeps the crystal's symmetry, so it could miss a gap that needs orbitals or charges to order, or atoms to pair.", "The remaining notes are on the crystal's structure and ground state.", "A partly filled 5f shell has several states in r²SCAN, and a calculation can end in one that is up to 0.1 eV per atom above the lowest, with another gap and another ranking of the magnetic orders.", "The ground state's moments on neptunium are the spins alone, without the orbital moments that spin–orbit coupling brings. The real moments on neptunium, and their order, may be quite different, or they may vanish.", "r²SCAN can give a metal moments that are too large, or that the real one lacks, and can choose the wrong order."], "caution": "The crystal's structure or ground state is in some doubt; see the notes after the results.", "values": {"band_gap_eV": 0.0}, "structure": {"cell": {"a": 7.169, "b": 7.251, "c": 6.952}, "sites": [["Ca", "2a", 0, 0, 0], ["Bi", "4l", 0, 0.5, 0.2472], ["Np", "2d", 0, 0, 0.5], ["O", "4i", 0, 0.317, 0], ["O", "4j", 0, 0.3013, 0.5], ["O", "8o", 0.1867, 0, 0.2818]], "relaxed_in": "r²SCAN", "starting_structure": "a calculated one from the Alexandria database"}, "ground_state": {"method": "r²SCAN", "program": "dft", "energy_above_hull_meV_per_atom": 70, "band_gap_eV": 0.0, "band_gap_with_spin_orbit_eV": 0.0, "magnetic_order": "ferromagnetic", "kind_of_order_is_decided_in_this_method": false}, "notes_on_the_results": {"notes": ["The valence and conduction bands overlap, by at least 0.39 eV.", "Neither spin has a gap at the Fermi level in HSE06.", "The remaining notes are on the crystal's structure and ground state.", "The magnetic order is undecided, since the lowest states are too close to rank with confidence.", "r²SCAN puts the filled 5f levels of neptunium too high and the empty ones too low, which can close a gap, and then makes its magnetic order unreliable. Such salts are usually insulators, so the real crystal may well have a gap."]}, "run_times": {"this_property": ["HSE06 single point with band energies, 4 runs (12 atoms, 108 k-points, bands at 11 k-points, spin-polarised): 6.5 to 9.9 min each on 16 vCPUs (Intel Xeon), summing to 35 min.", "PBEsol+U single point, 6 runs (12 atoms, 3×3×3 k-mesh, spin-polarised): 11 to 19 s each on 4 vCPUs (Intel Xeon), summing to 89 s.", "PBEsol+U search for the lowest filling of the orbitals (12 atoms, 3×3×3 k-mesh, spin-polarised, light settings): 3.1 min on 4 vCPUs (Intel Xeon).", "Together these used 9.7 vCPU-hours."]}}